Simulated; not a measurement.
{"formula": "WMo2Al", "space_group": "Ama2", "property": "surface energy and work function", "of": {"face": "(1 0 0)", "terminations": ["Mo, with WMoAl at 1.23 Å beneath it as cut", "WMoAl, with Mo at 1.23 Å beneath it as cut"]}, "method": {"name": "r²SCAN on a slab", "program": "dft", "known_error": "In our r²SCAN tests, work functions were 0.2 eV too low on average and up to 0.7 (37 faces of 16 crystals), and five elements' mean surface energies within 21% of measurement; compounds' are untested."}, "notes": ["The surface stress is rough: in our test on one face of a metal, it went from 0.8 to 1.9 N/m with the mesh and the thickness.", "The cut breaks 16.2 Mo–Al (2.76 to 2.77 Å), 16.2 Mo–Mo (2.47 to 3.05 Å), 16.2 W–Mo (3.02 to 3.05 Å), 8.1 W–Al (2.77 Å) and 4.1 W–W (3.02 Å) bonds per nm², for the two new faces together.", "The slab's two sides differ, so its energy and stress are their means, and any pair of numbers is in the order of the terminations.", "The slab is bare and stoichiometric. A learned potential (PET-OMat) chose its cut and starting positions, from which r²SCAN relaxed it, with its middle held. A reconstruction may have been missed, and no other thickness was tried.", "The values leave out spin–orbit coupling."], "values": {"mean_surface_energy_J_per_m2": 3.06, "work_function_eV": [4.11, 4.72], "mean_tensile_surface_stress_averaged_over_directions_N_per_m": 2.7, "outer_atoms_move_out_from_slab_middle_A": [{"Mo": -0.14}, {"W": -0.23, "Mo": -0.16, "Al": 0.09}]}, "structure": {"cell": {"a": 4.931, "b": 7.024, "c": 7.024}, "sites": [["W", "4b", 0.25, 0.1237, 0], ["Mo", "4a", 0, 0, 0.3731], ["Mo", "4b", 0.25, 0.3746, 0.2506], ["Al", "4b", 0.25, 0.2483, 0.6247]], "relaxed_in": "r²SCAN", "starting_structure": "a calculated one from the Open Quantum Materials Database", "slab": {"atoms": 24, "thickness_A": 14.8, "surface_cell": {"a": 4.97, "b": 4.97, "gamma": 90.0}}}, "ground_state": {"method": "r²SCAN", "program": "dft", "energy_above_hull_meV_per_atom": 8, "magnetic_order": "none"}, "notes_on_the_results": {"notes": ["Another cut of this face gives 3.01 J/m²."]}, "run_times": {"this_property": ["The learned potential PET-OMat, first guess at the structure, which DFT may not use (8 atoms): 9 s on 4 vCPUs (AMD EPYC).", "The learned potential PET-OMat, screening and relaxations of candidate slabs, 3 runs (at most 112 atoms): from 37 s (1 face) to 3.8 min (15 faces) on 16 vCPUs (AMD EPYC), summing to 5.5 min.", "r²SCAN relaxation in a fixed cell, 6 runs (cell with vacuum): from 45 s (24 atoms, 48 k-points, 8 steps) to 5.5 min (48 atoms, 36 k-points, 11 steps) on 16 vCPUs (Intel Xeon), summing to 14 min.", "r²SCAN single point, 11 runs: from 8 s (8 atoms, 1,694 k-points) to 3.8 min (48 atoms, 64 k-points, cell with vacuum) on 16 vCPUs, summing to 13 min.", "Together these used 8.7 vCPU-hours.", "These runs were for 6 cuts of its faces together."]}}